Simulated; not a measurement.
{"film": "amorphous In–Ga–Zn oxide (In:Ga:Zn = 1:3:6)", "defect": "one added H", "method": "Plane-wave PAW DFT in VASP 6.6.1, with the potentials In_d, Ga_d_GW, Zn, O and H, at 450 eV, in a periodic amorphous cell of about 72 metal atoms, made self-consistent at the one k-point (¼, ¼, ¼). Each run begins with a rough one in PBEsol, which in a charged cell gives a BRMIX warning, as it starts from neutral atoms. Every run is a single point at a structure that r²SCAN relaxed in our DFT code, in a cell that a learned potential had quenched. A defect's structure is a minimum from a search about one site. It needn't be the lowest there, nor its charge the stable one. The cell has one defect for about 100 O, and a uniform background cancels any charge. Its O are matched to the perfect film's by the least movement, which also names any vacant site, and a distance from the defect is from the nearest of that site and its H. r²SCAN and LAK are meta-GGAs, and HSE06 is a screened hybrid. A shift is a core electron's binding energy, as XPS sees it, less its element's mean in the perfect cell. An initial-state shift has no hole, and is that of the depth of r²SCAN's 1s level, for the metals too. A shift with the hole comes from the cost in total energy of taking an electron from one atom's O 1s, In 3d, Ga 2p or Zn 2p shell and out of the cell, while the valence electrons relax, without spin, and the atoms and the other core electrons are held. That cost less the 1s level's depth is set against its mean over eight O, or two atoms of that metal, drawn at random from the perfect cell, and the difference is added to the initial-state shift. A defect's cell is aligned with the perfect one on the levels of the half of the atoms that lie furthest from the defect. The atoms described are any hydroxyl's O, the nearest metal to any H on metal and, where electrons are trapped, the nearby metal or pair of metals whose spheres gain most s electrons in r²SCAN. Beside an H, those must also match the metals that hold the electrons in our DFT code. If that leaves no O or no metal, the most changed one is added, which is that within 4 Å whose 1s level the defect moves most, up or down. In, Ga and Zn count as bonded to O within 2.65, 2.35 and 2.5 Å, and to H within 2.45, 2.2 and 2.25, and H to O within 1.3.", "film's_making": "The film is modelled by 8 cubic, periodic and stoichiometric cells of 154 atoms, with no surface and no hydrogen of their own. A learned potential cooled each from a melt, at 10 K/ps from 1,900 to 700 K, at no pressure. r²SCAN relaxed the cells to zero pressure, though a cube keeps a shear stress of about 1 GPa, and aged them: it put a vacancy (neutral, and +2) or a proton at each O, or a hydride beside each metal atom, relaxed, undid that and relaxed again, and kept any form that was over 0.04 eV lower with no O–O or metal–metal bond. A wider search can still find lower ones. A sputtered or ALD film isn't made so, and its structure may differ.", "known_errors": "An initial-state shift can have the wrong sign beside a defect: in our first 450 or so defects, r²SCAN's hole added 0.4 to 1.0 eV at a hydroxyl, and took 0.3 to 1.0 eV from a metal with trapped electrons, 0.2 ± 0.1 from a hydride's metal and 0.1 ± 0.2 from an O beside a vacancy. Beside a charged defect that was alone, with no free carriers, the shifts would be roughly 0.2 eV higher for each positive charge and lower for each negative one, which can be 100% of them, and that isn't added. The few drawn atoms leave the zero of the shifts with a hole unsure by about 0.04 eV, or 8% of a shift of 0.5 eV. In five defects' cells, a cutoff of 600 eV or four k-points moved r²SCAN's shifts by at most 0.01 eV, or 2% of their mean size. Between gases, such shifts were within about 5% of those of PySCF with all electrons, though each metal had only two or three gases. No larger cell was tried, and no second code has repeated a film.", "lab_check": "Against hydroxyls' measured O 1s shifts in eight crystalline hydroxides and oxyhydroxides, r²SCAN's were 14% (0.16 eV) off on average, mostly too small, which passes our bar of 25%. LAK's and HSE06's were 12% off. In amorphous InGaZnO₄, ZnGa₂O₄ and ZnAl₂O₄, seven separations of O 1s from a metal's line, less the same in that metal's own oxide, were 92% (0.23 eV) off in r²SCAN, which misses that bar, though the sources themselves scatter by 0.1 to 0.3 eV. The shifts of metal–metal bonds in GaSe and InSe had the right sign and were 33% too small, but are too few for a test. No shift at a vacancy or a hydride was checked.", "series": "XPS shifts: added H atoms in amorphous In–Ga–Zn oxide (In:Ga:Zn = 1:3:6)", "cell": {"name": "cell 4, site 70", "atoms_with_no_defect": "In7 Ga21 Zn42 O84", "side_Å": 12.47, "film's_density_g/cm³": 5.44}, "charge": "+1", "hydrogen_is": "a hydroxyl", "atoms_within_4_Å_of_the_defect_or_described_below,_by_their_numbers_in_this_cell,_xyz_in_Å": "H 154: 0.00 0.00 0.00; O 149: 0.81 -0.29 0.50; O 118: -1.36 0.85 -1.03; Zn 31: 0.87 1.06 1.97; Zn 61: 2.33 0.14 -0.91; Zn 51: 0.26 -2.32 1.12; O 122: -1.33 -2.24 0.03; Zn 39: -2.30 1.53 0.54; O 146: -0.74 2.14 1.68; O 85: 1.48 1.87 -1.60; Zn 38: -0.41 2.36 -1.63; O 84: -2.59 -0.12 1.79; Zn 66: -0.69 -2.57 -1.72; Ga 24: -2.89 -1.40 0.41; Zn 36: -2.34 -0.06 -2.39; O 70: 3.13 -1.65 -0.40; O 117: -1.26 -1.50 -3.25; O 72: 0.28 0.68 3.79; O 101: 2.53 2.01 2.30", "about_this_form": ["The film doesn't go back once this defect is undone, so its changes include a lasting rearrangement."], "atoms": [{"line": "O 1s of atom 149", "is": "a hydroxyl's O", "neighbours_(and_how_many_O_each_metal_has)": "Zn at 2.00 Å (4 O), Zn at 2.12 Å (5 O), Zn at 2.19 Å (5 O); H at 0.990 Å", "from_the_defect_Å": 0.99, "in_the_perfect_film": "Ga at 1.90 Å (4 O), Zn at 1.99 Å (4 O), Zn at 2.02 Å (4 O), Zn at 2.10 Å (5 O)", "moved_from_there_Å": 1.15, "initial-state_shift_in_r²SCAN_eV": 0.81, "of_which_the_change_from_the_perfect_film_eV": 0.57, "shift_with_the_hole_eV": {"r²SCAN": 1.25, "LAK": 1.38, "HSE06": 1.27}}, {"line": "Zn 2p of atom 39", "is": "the most changed metal within 4 Å", "neighbours": "O at 1.95, 2.03, 2.09, 2.09 and 2.21 Å; nearest metal Zn at 2.67 Å", "from_the_defect_Å": 2.82, "in_the_perfect_film": "O at 1.93, 2.02, 2.03 and 2.22 Å; nearest metal Zn at 2.77 Å", "moved_from_there_Å": 1.97, "initial-state_shift_in_r²SCAN_eV": -0.32, "of_which_the_change_from_the_perfect_film_eV": -0.91, "shift_with_the_hole_eV": {"r²SCAN": -0.25, "LAK": -0.23, "HSE06": -0.28}}], "other_atoms_within_4_Å": {"columns": "the atom (and its neighbours), its distance from the defect in Å, its initial-state shift in r²SCAN, and the change in that from the perfect film, in eV", "rows": ["O 118 (Zn3, was Zn4) 1.90 -0.30 -0.40", "Zn 31 (4 O) 2.40 -0.17 -0.14", "Zn 61 (5 O, was 4 O) 2.51 0.11 -0.48", "Zn 51 (5 O) 2.59 0.45 0.18", "O 122 (GaZn2, was GaZn3) 2.60 0.06 -0.09", "O 146 (In2Zn2) 2.82 -0.19 -0.01", "O 85 (Zn4) 2.87 0.07 -0.43", "Zn 38 (3 O, was 4 O) 2.89 0.27 0.17", "O 84 (InGaZn2) 3.15 0.05 -0.06", "Zn 66 (4 O) 3.17 0.52 0.03", "Ga 24 (4 O, was 5 O) 3.23 0.18 -0.06", "Zn 36 (4 O) 3.34 -0.48 -0.03", "O 70 (Ga2Zn2, was GaZn2) 3.56 0.18 0.26", "O 117 (GaZn3) 3.80 0.40 -0.01", "O 72 (InGaZn, was InGaZn2) 3.86 -0.41 -0.37", "O 101 (Ga2Zn) 3.97 0.29 -0.07"]}, "initial-state_shifts_in_r²SCAN_of_the_cell's_83_O_other_than_a_hydroxyl's": {"mean_change_from_the_perfect_film_of_the_9_within_4_Å_eV": -0.13, "greatest_eV": {"here": 1.39, "at_the_same_sites_in_the_perfect_film": 0.88}, "number_over_+0.8_eV": {"here": 2, "at_the_same_sites_in_the_perfect_film": 1}}, "rough_addition_to_the_shifts_beside_the_defect_if_it_were_alone,_with_no_background_or_free_carriers,_as_a_point_charge_in_the_film's_calculated_static_permittivity_eV": 0.23, "mean_seconds_for_one_hole_on_16_vCPUs,_with_the_last_two_starting_from_r²SCAN's_orbitals": {"the start in PBEsol": 205, "r²SCAN": 262, "LAK": 342, "HSE06": 2143}, "run_times": ["r²SCAN ground state, with core levels and field gradients, in VASP, 2 runs (154 to 155 atoms): 441 to 477 s each on 16 vCPUs (Intel Xeon).", "single points with a core hole in r²SCAN, then LAK, then HSE06, in VASP, 2 runs (155 atoms): 2,879 to 3,028 s each on 16 vCPUs (AMD EPYC, Intel Xeon).", "LAK ground state, with core levels and field gradients, in VASP (155 atoms): 771 s on 16 vCPUs (AMD EPYC).", "HSE06 ground state, with core levels and field gradients, in VASP (155 atoms): 1,959 s on 16 vCPUs (Intel Xeon)."]}